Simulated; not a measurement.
{"series": "Core levels after adsorption of NHx on bare α-Al₂O₃(0001)", "what_changes": "the number of H", "about": "These values are gathered from the members' own records, and the series may have further members that aren't given here. A pair of members is compared in the methods that have both. The methods disagree on it if two put it in opposite orders, each by more than any stated margin, and it's otherwise too close to tell if one is within that margin. Signs are counted likewise. A percentage is null where the mean size is within the margin. Agreement between methods doesn't show that they're right.", "quantities": [{"quantity": "N 1s binding energy from the clean face's vacuum level, in eV", "methods_and_checks": ["Plane-wave PAW DFT in VASP 6.6.1, as the difference of total energies with and without a core hole, corrected on a surface for the hole's periodic images. Each functional takes the same structure, which r²SCAN+rVV10 in our DFT code relaxed, mostly from a learned potential's proposal. Each element's binding energies are tied to one measured line, so the functionals' agreement on their size shows little, and it's their changes between members that test them. The runs have a frozen core, and on our test molecules r²SCAN's 2p shifts of Al, Si, P and S were on average 6 to 7% larger than all-electron PySCF's, by up to 0.6 eV, and some metals' were off by as large a share or more. A small shift whose initial- and final-state parts nearly cancel can be off by a larger one. A member with unlike atoms of an element gives the sort that its note names. Unless the quantity names an element, that atom can be of another element from one member to the next, as the one that binds comes first. Outside metals each face has its own zero, its vacuum level, so a change of binding energy between faces includes that of their potentials, and spectra wouldn't show it as it stands. Members can differ in their site and coverage, and their own records have the known errors."], "members": [{"member": "NH", "note": "1s of N in NH, bonded to H, and to O and Al of the surface; its own record has a doubt. Its energy was slow to settle, probably as electrons drifted into a level that the hole pulls down, so every functional's value may include some or all of that transfer.", "r²SCAN": 403.67, "HSE06": 403.86, "PBEsol": 403.68}, {"member": "NH3", "note": "1s of N in NH3, bonded to 3 H, and to Al of the surface", "r²SCAN": 407.36, "HSE06": 407.39, "PBEsol": 407.28}], "agreement": {"margin": 0.1, "all methods": {"on_each_member's_sign": {"agree": 2, "disagree": 0}, "on_each_pair's_order": {"agree": 1, "disagree": 0}}, "HSE06 against r²SCAN": {"on_each_member's_sign": {"agree": 2, "disagree": 0}, "on_each_pair's_order": {"agree": 1, "disagree": 0}, "mean_difference": 0.11, "mean_absolute_difference_as_percent_of_the_mean_size": 0.0, "mean_absolute_difference_in_changes_between_members_as_percent_of_their_mean_size": 4.3}, "PBEsol against r²SCAN": {"on_each_member's_sign": {"agree": 2, "disagree": 0}, "on_each_pair's_order": {"agree": 1, "disagree": 0}, "mean_difference": -0.035, "mean_absolute_difference_as_percent_of_the_mean_size": 0.0, "mean_absolute_difference_in_changes_between_members_as_percent_of_their_mean_size": 2.4}}}, {"quantity": "shift from the substrate's own line, of a surface atom that the species has changed, in eV", "methods_and_checks": ["Plane-wave PAW DFT in VASP 6.6.1, as the difference of total energies with and without a core hole, corrected on a surface for the hole's periodic images. Each functional takes the same structure, which r²SCAN+rVV10 in our DFT code relaxed, mostly from a learned potential's proposal. Each element's binding energies are tied to one measured line, so the functionals' agreement on their size shows little, and it's their changes between members that test them. The runs have a frozen core, and on our test molecules r²SCAN's 2p shifts of Al, Si, P and S were on average 6 to 7% larger than all-electron PySCF's, by up to 0.6 eV, and some metals' were off by as large a share or more. A small shift whose initial- and final-state parts nearly cancel can be off by a larger one. A member with unlike atoms of an element gives the sort that its note names. Unless the quantity names an element, that atom can be of another element from one member to the next, as the one that binds comes first. Outside metals each face has its own zero, its vacuum level, so a change of binding energy between faces includes that of their potentials, and spectra wouldn't show it as it stands. Members can differ in their site and coverage, and their own records have the known errors."], "members": [{"member": "NH", "note": "1s of surface O bonded to 3 Al, and to N of the species", "r²SCAN": 1.87, "HSE06": 1.89, "PBEsol": 1.95}, {"member": "NH3", "note": "2p3/2 of surface Al bonded to 3 O, and to N of the species", "r²SCAN": -0.26, "HSE06": -0.21, "PBEsol": -0.14}], "agreement": {"margin": 0.1, "all methods": {"on_each_member's_sign": {"agree": 2, "disagree": 0}, "on_each_pair's_order": {"agree": 1, "disagree": 0}}, "HSE06 against r²SCAN": {"on_each_member's_sign": {"agree": 2, "disagree": 0}, "on_each_pair's_order": {"agree": 1, "disagree": 0}, "mean_difference": 0.035, "mean_absolute_difference_as_percent_of_the_mean_size": 3.3, "mean_absolute_difference_in_changes_between_members_as_percent_of_their_mean_size": 1.4}, "PBEsol against r²SCAN": {"on_each_member's_sign": {"agree": 2, "disagree": 0}, "on_each_pair's_order": {"agree": 1, "disagree": 0}, "mean_difference": 0.1, "mean_absolute_difference_as_percent_of_the_mean_size": 9.4, "mean_absolute_difference_in_changes_between_members_as_percent_of_their_mean_size": 1.9}}}]}